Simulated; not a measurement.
{"formula": "RbAg5F8", "space_group": "C2/m", "property": "magnetic ground state among collinear orders", "method": {"name": "r²SCAN", "program": "dft", "known_error": "On oxides and halides that come out as metals without a U in our tests, it told rightly whether a magnet has a net moment or is an antiferromagnet in 25 of 44, and gave moments to 32 of 38 that have no magnetic order. Its competing phases and elements may have used any of our builds. Put on one zero, their energies agreed within 0.13 meV per atom in nine of ten, but about one magnetic run in fifty ended in another state."}, "notes": ["The moments are spins alone, and a site's is that within a sphere whose radius is about 0.4 of its atom's shortest bond.", "A label such as Ag1 counts that element's sites, in the structure's order.", "Without a U, r²SCAN can turn an insulating oxide or halide with moments into a metal.", "r²SCAN can give a metal moments that are too large, or that the real one lacks, and can choose the wrong order."], "caution": "Some of these results are doubtful; see the notes after them.", "structure": {"cell": {"a": 14.942, "b": 3.555, "c": 8.613, "beta": 110.06}, "sites": [["Rb", "2a", 0, 0, 0], ["Ag", "2d", 0, 0.5, 0.5], ["Ag", "4i", 0.1503, 0, 0.4352], ["Ag", "4i", 0.1997, 0, 0.8265], ["F", "4i", 0.0514, 0, 0.6772], ["F", "4i", 0.3033, 0, 0.3757], ["F", "4i", 0.3382, 0, 0.0152], ["F", "4i", 0.3965, 0, 0.7235]], "relaxed_in": "r²SCAN", "starting_structure": "a calculated one from the Alexandria database"}, "values": {"magnetic_order": "ferromagnetic", "kind_of_order_is_decided_in_this_method": false, "net_moment_μB_per_formula_unit": 2.0, "magnetisation_T": 0.11, "site_moments_μB": {"Ag1": 0.17, "Ag2": 0.22, "Ag3": 0.31, "F1": 0.11, "F2": 0.09, "F3": 0.09, "F4": 0.09}, "spin_polarisation_at_fermi_level_percent": -100, "whole_band_gap_of_the_insulating_spin_eV": 2.03, "list_of_orders": [{"order": "parallel spins", "energy_meV_per_magnetic_atom": 0}, {"order": "spins opposed in none of the Ag1–Ag2 pairs at 3.06 Å, none of the Ag2–Ag3 pairs at 3.19 Å, all of the Ag2–Ag2 pairs at 3.32 Å, none of the Ag3–Ag3 pairs at 3.36 Å, none of the Ag2–Ag3 pairs at 4.78 Å and none at 4.93 Å", "energy_meV_per_magnetic_atom": 0.1}, {"order": "spins opposed in none of the Ag1–Ag2 pairs at 3.06 Å, none of the Ag2–Ag3 pairs at 3.19 Å, all of the Ag2–Ag2 pairs at 3.32 Å, all of the Ag3–Ag3 pairs at 3.36 Å, none of the Ag2–Ag3 pairs at 4.78 Å and none at 4.93 Å", "energy_meV_per_magnetic_atom": 0.8}, {"order": "spins opposed in all of the Ag1–Ag2 pairs at 3.06 Å, all of the Ag2–Ag3 pairs at 3.19 Å, none of the Ag2–Ag2 pairs at 3.32 Å, none of the Ag3–Ag3 pairs at 3.36 Å, all of the Ag2–Ag3 pairs at 4.78 Å and all at 4.93 Å", "energy_meV_per_magnetic_atom": 17.0}]}, "ground_state": {"method": "r²SCAN", "program": "dft", "energy_above_hull_meV_per_atom": 59}, "notes_on_the_results": {"notes": ["By their coarse meshes of k-points, the list's energies can be several meV off.", "The polarisation is averaged over about 0.1 eV, and is negative since it favours the minority spin.", "The magnetic order is undecided, since the lowest states are too close to rank with confidence. One of them has opposed spins and no net moment, and the values are for another. The pairs that F bridges at over 140° are Ag–F–Ag at 4.78 Å (164°).", "This is the lowest state found from 37 collinear starts. The list's distances and energies, per Ag, are from rougher runs with fewer k-points, on the structure relaxed from parallel spins. With the full k-points, and relaxed only where that promised a gain, the best other state lies 0.1 meV per Ag higher. The list leaves out further states, from +0.8 up.", "The ground state's Fermi level lies about 0.3 eV below a gap of about 1.4 eV, with 2 holes between them for every 14 atoms. It is a half-metal, with its gap in the majority spin."]}}